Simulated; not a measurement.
{"property": "migration barrier, by several methods", "host": "Si3N4", "host_structure": "β-phase", "defect": "interstitial Mg", "charge": 2, "unpaired_electrons": 0, "definition": "The highest point of the lowest path that was found on which the guest can travel without end in at least one direction, counted from the defect's lowest form (a form is a relaxed local minimum), at a fixed charge and spin. As for diffusion in equilibrium, the path needn't pass through that form, though a guest that starts there has to get out of it first. The guest may take a host atom's site while that atom stays beside it (within 3.3 Å for the lowest form, unless the path has a lower one, and about 4.3 Å on the way, or 0.3 Å more in the larger cell). It leaves out the energy to form the defect, and any trapping at others. That path is r²SCAN's, for travel along [0 0 1]. Only this charge was tried. It needn't be the stable one at a given Fermi level.", "in_every_method": "The structures are r²SCAN's, in fixed supercells on the host's r²SCAN lattice, and the other methods' values are at those. A method shares the doubts of those that it builds on. There is no zero-point, thermal or spin–orbit term, and the two functionals have no added dispersion term. The values are for supercells with no spin polarisation, and a state with opposite moments on two parts of the defect can be lower. A charged cell has a uniform background, and no correction, which would nearly cancel in a barrier.", "check_against_measurements": "Only the two functionals were set against measurements of anything like this defect. The search can miss a lower form or path, which no later method would mend, and a measured barrier can include trapping or be along a harder direction.", "methods": [{"method": "r²SCAN", "program": "dft", "how": "Plane-wave PAW DFT, on the host's r²SCAN lattice, with the supercell fixed and all atoms free. Forms were relaxed from many starts and joined by climbing-image elastic bands, in r²SCAN at 420 eV, in 126 sites with one mean-value k-point. The search then went on from its low forms and hops in 280 sites with the Γ point. In all it took 63 relaxations and 42 bands in r²SCAN. r²SCAN's barrier is from single points on the deciding structures, at 520 eV with one mean-value k-point. Those runs were made earlier, and aren't among the times below.", "known_error": "It missed 10 loosely measured barriers of interstitials, most in nitrides, by 0.43 eV on average (at worst 1.15 too low).", "barrier_eV": 0.1}, {"method": "HSE06", "program": "dft", "how": "r²SCAN's value, plus the change from r²SCAN to HSE06 in self-consistent single points, in 126 sites at 520 eV with one mean-value k-point.", "known_error": "With its own structures it did about as well as r²SCAN on those.", "barrier_eV": 0.1}, {"method": "RPA+ on r²SCAN's orbitals", "program": "dft", "how": "r²SCAN's value, plus the change from r²SCAN to exact exchange with random-phase correlation and a local short-range correction, evaluated once on r²SCAN's orbitals. That is for the whole cell of 126 sites at 500 eV, without the cores' correlation, at the one k-point (½, ½, 0).", "known_error": "It wasn't checked on this sort of defect, and was no nearer than r²SCAN to other guests' measured barriers. Another k-point moved its change by up to 0.24 eV in a test with a small gap, and by 0.03 or less in four others.", "barrier_eV": 0.1, "each_run_with_its_scf": ["30.9 minutes on 32 vCPUs, with 25 GiB", "24.8 minutes on 32 vCPUs, with 24 GiB"]}, {"method": "RPA+ on HSE06's orbitals", "program": "dft", "how": "HSE06's value, plus the change from HSE06 to exact exchange with random-phase correlation and a local short-range correction, evaluated once on HSE06's orbitals. That is for the whole cell of 126 sites at 500 eV, without the cores' correlation, at the one k-point (½, ½, 0).", "known_error": "It wasn't checked on this sort of defect, and was no nearer than r²SCAN to other guests' measured barriers. Other k-points moved its change by up to 0.05 eV in five hops in Si and Ge.", "barrier_eV": 0.1, "each_run_with_its_scf": ["29.3 minutes on 32 vCPUs, with 32 GiB", "28.7 minutes on 32 vCPUs, with 32 GiB"]}, {"method": "CCSD(T) embedded in RPA+", "program": "dft", "how": "The value in RPA+ on HSE06's orbitals, plus the change when coupled cluster with singles, doubles and perturbative triples replaces it for 56 electrons on and around 1 Mg and 6 N, in the same cell and at the same k-point. It keeps about 8 to 11 virtual natural orbitals for each occupied one, with an MP2 correction for more. The rest of the crystal stays in RPA+.", "known_error": "It wasn't checked on this sort of defect, and was no nearer than r²SCAN to other guests' measured barriers. A larger region or more virtual orbitals moved it by up to 0.03 eV in five simple closed-shell hops.", "barrier_eV": 0.1, "each_run_with_its_scf_and_rpa": ["66.1 minutes on 32 vCPUs, with 39 GiB", "66.9 minutes on 32 vCPUs, with 39 GiB"]}], "warnings_in_those_runs": {"correlation_precision": "With these settings, the correlated method runs partly below double precision."}, "structures": {"about": "r²SCAN's places in the smaller cell, in Å, of the atoms near the change, at the minimum and then at the saddle, where like atoms are paired by nearness. The saddle needn't lie beside the minimum, so the arrows needn't show a single hop, and an atom's periodic image may be nearer to the guest than the place that is shown. A star marks CCSD(T)'s region.", "unit_cell_ang": [[7.605, 0.0, 0.0], [-3.803, 6.587, 0.0], [0.0, 0.0, 2.906]], "supercell_ang": [[0.0, 0.0, 8.717], [0.0, 13.173, 0.0], [-11.408, -6.587, 0.0]], "atoms": ["Mg* 0.00 0.00 0.00 → 0.00 0.00 0.72", "N* 0.97 -2.06 0.71 → 0.97 -2.05 0.72", "N* -2.26 0.20 0.71 → -2.26 0.19 0.72", "N* 1.30 1.87 0.71 → 1.29 1.87 0.72", "N* -1.30 -1.86 -0.72 → -1.34 -1.91 -0.72", "N* -0.96 2.06 -0.72 → -0.99 2.12 -0.72", "N* 2.26 -0.19 -0.72 → 2.34 -0.20 -0.72", "N -1.01 2.18 2.18 → -0.99 2.12 2.16", "N -1.37 -1.97 2.18 → -1.34 -1.91 2.16", "N 2.39 -0.21 2.17 → 2.34 -0.20 2.16", "Si -0.23 2.74 0.74 → -0.24 2.76 0.72", "Si -2.25 -1.57 0.74 → -2.27 -1.58 0.72", "Si 2.49 -1.16 0.74 → 2.51 -1.17 0.72", "Si 0.23 -2.73 -0.75 → 0.22 -2.70 -0.75", "Si -2.48 1.17 -0.75 → -2.44 1.17 -0.75", "Si 2.26 1.57 -0.75 → 2.23 1.54 -0.75", "Si 2.22 1.52 2.19 → 2.23 1.54 2.19", "Si 0.21 -2.68 2.19 → 0.22 -2.70 2.19", "Si -2.42 1.16 2.19 → -2.44 1.17 2.19", "N -2.39 0.21 -2.19 → -2.39 0.21 -2.19", "N 1.02 -2.17 -2.19 → 1.02 -2.17 -2.19", "N 1.38 1.97 -2.19 → 1.38 1.97 -2.19"]}, "run_times": ["r²SCAN single point, in the DFT code, 2 runs (127 atoms): 11 to 12 s each on 16 vCPUs (AMD EPYC).", "HSE06 single point, in the DFT code, 2 runs (127 atoms): 48 to 54 s each on 16 vCPUs (AMD EPYC).", "RPA+ single point on r²SCAN's orbitals, in the DFT code, 2 runs (127 atoms): 1,489 to 1,856 s each on 32 vCPUs (AMD EPYC, Intel Xeon).", "RPA+ single point on HSE06's orbitals, in the DFT code, 2 runs (127 atoms): 1,725 to 1,760 s each on 32 vCPUs (AMD EPYC).", "CCSD(T) within RPA+ single point on HSE06's orbitals, in the DFT code, 2 runs (127 atoms): 3,965 to 4,019 s each on 32 vCPUs (AMD EPYC)."]}